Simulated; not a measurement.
{"formula": "Pt2Zn3Sn2", "space_group": "P6_3/mmc", "property": "plasma frequency and Fermi velocity", "method": {"name": "r²SCAN", "program": "The DFT code and BoltzTraP2 26.3.1", "known_error": "In our tests on 28 metals, its plasma frequencies missed the measured ones by 13% in the median and were mostly too high, most of all in the magnets Fe and FeSn, at 1.7 and 2.6 times the measured."}, "notes": ["BoltzTraP2 interpolated the bands from 16720 irreducible k-points. The sums over the Fermi surface are at 300 K, without spin–orbit coupling. The plasma frequency is Drude's, unscreened. All electrons are taken to have one mean free path λ, which isn't calculated. Correlations that make electrons heavier are left out."], "structure": {"cell": {"a": 4.341, "c": 15.566}, "sites": [["Pt", "2a", 0, 0, 0], ["Pt", "2c", "1/3", "2/3", 0.25], ["Zn", "2d", "1/3", "2/3", 0.75], ["Zn", "4e", 0, 0, 0.1689], ["Sn", "4f", "1/3", "2/3", 0.0725]], "relaxed_in": "r²SCAN", "starting_structure": "a calculated one from the Materials Project"}, "values": {"plasma_frequency_eV": 5.67, "rms_fermi_velocity_1e5_m_per_s": 9.41, "resistivity_times_mean_free_path_1e-16_ohm_m2": 14.7, "lowest_plasma_frequency_eV": 4.34, "highest_plasma_frequency_eV": 6.22, "resistivity_times_mean_free_path_along_best_axis_1e-16_ohm_m2": 12.3, "resistivity_times_mean_free_path_along_worst_axis_1e-16_ohm_m2": 24.2}, "ground_state": {"method": "r²SCAN", "program": "dft", "energy_above_hull_meV_per_atom": 0, "magnetic_order": "none"}, "notes_on_the_results": {"notes": ["The plasma frequency is 6.22 eV in the ab plane and 4.34 along c, with a root mean square of 5.67. On their own k-mesh, these sums have 0.25 states per eV and atom at the Fermi level.", "The resistivity times λ is 12.3 × 10⁻¹⁶ Ω m² in the ab plane and 24.2 along c, with a harmonic mean of 14.7."]}, "run_times": {"this_property": ["r²SCAN single point with band energies (14 atoms, 243 k-points, bands at 32 k-points): 22 s on 4 vCPUs (AMD EPYC).", "r²SCAN single point with band energies, 35 runs (14 atoms, 243 k-points): from 9 s (bands at 81 k-points) to 74 s (bands at 1,194 k-points) on 16 vCPUs (AMD EPYC), summing to 27 min.", "BoltzTraP2, band interpolation and Boltzmann transport, 6 runs (14 atoms, 9 bands): from 7 s (32 irreducible k-points) to 92 s (2,979 irreducible k-points) on 4 vCPUs (AMD EPYC), summing to 2.5 min.", "BoltzTraP2, band interpolation and Boltzmann transport, 2 runs (14 atoms, 9 bands): 10 min (8,385 irreducible k-points) and 30 min (16,720 irreducible k-points) on 32 vCPUs.", "Together these used 29 vCPU-hours."]}}